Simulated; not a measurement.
{"formula": "Zr2NiRhCu2In2", "space_group": "P-4m2", "property": "electric field gradients and quadrupole couplings", "method": {"name": "r²SCAN", "program": "our DFT code", "known_error": "In our tests on 74 crystals, 83 quadrupole couplings of various elements lay typically 10% from the measured ones, and within 25% four times in five, though small ones can be far off."}, "notes": ["The gradients are for atoms at rest. Vzz is the tensor's principal value of largest size. A coupling is the size of eQVzz/h, for the isotope's tabulated quadrupole moment Q (Stone, IAEA, INDC(NDS)-0833, 2021). A site's number counts its element's sites in the structure's order.", "Spin–orbit coupling is left out, which can move the gradients at and beside In. In our tests it moved some heavy elements' by next to nothing, and Bi's in Bi₂Se₃ by over half.", "The gradient at Ni is less sure than the known error says. In our repeats of gradients over 0.3 × 10²¹ V/m² that passed our other checks, our DFT code's and VASP's sizes differed by over a quarter at 17 of 48 sites of Ni and 12 of 44 of Ir, against 4% of all others."], "caution": "Some of these results are doubtful; see the notes after them.", "structure": {"cell": {"a": 4.509, "c": 6.413}, "sites": [["Zr", "2g", 0, 0.5, 0.2461], ["Ni", "1a", 0, 0, 0], ["Rh", "1c", 0.5, 0.5, 0.5], ["Cu", "1b", 0.5, 0.5, 0], ["Cu", "1d", 0, 0, 0.5], ["In", "2g", 0, 0.5, 0.7569]], "relaxed_in": "r²SCAN", "starting_structure": "a calculated one from the Open Quantum Materials Database"}, "values": {"sites": {"Zr": {"Vzz_1e21_V_per_m2": -1.52, "asymmetry": 0.91, "isotope": "91Zr", "quadrupole_coupling_size_MHz": 6.48, "highest_NQR_line_MHz": 1.74}, "Ni": {"Vzz_1e21_V_per_m2": -0.02}, "Rh": {"Vzz_1e21_V_per_m2": 0.47, "asymmetry": 0.0}, "Cu1": {"Vzz_1e21_V_per_m2": 0.38, "asymmetry": 0.0, "Vzz_axis": "along c", "isotope": "63Cu", "quadrupole_coupling_size_MHz": 2.0, "highest_NQR_line_MHz": 0.999}, "Cu2": {"Vzz_1e21_V_per_m2": 0.02}, "In": {"Vzz_1e21_V_per_m2": -0.89, "asymmetry": 0.01, "isotope": "115In", "quadrupole_coupling_size_MHz": 16.7, "highest_NQR_line_MHz": 2.78}}}, "ground_state": {"method": "r²SCAN", "program": "our DFT code", "energy_above_hull_meV_per_atom": 30, "magnetic_order": "none"}, "notes_on_the_results": {"notes": ["By Löwdin's projections, Cu1's d orbitals hold 9.70 electrons, and dxy + dx²−y² − (dxz + dyz)/2 − dz² is 0.00, with z along the axis of Vzz; Cu2's d orbitals hold 9.71 electrons, and dxy + dx²−y² − (dxz + dyz)/2 − dz² is 0.00, with z along the axis of Vzz. These counts move charge from anions to cations, so they compare only between sites with like neighbours, and to about 0.03 electron. A positive imbalance makes Vzz more positive, but uneven p orbitals, which aren't counted, often outweigh it.", "At Zr, Ni, Rh and In, a coarser mesh of k-points may change the gradient by up to a quarter, or by 0.04 × 10²¹ V/m² where it is small.", "At Ni the asymmetry comes out as 0.00, and 61Ni's coupling and highest NQR line as 0.079 and 0.04 MHz. Only Vzz is given as a value, and it shows only that the gradient is near zero, since in a metal so small a one may be mostly the k-mesh's noise.", "At Cu2 the asymmetry comes out as 0.00, with Vzz along c, and 63Cu's coupling and highest NQR line as 0.126 and 0.063 MHz. Only Vzz is given as a value, and it shows only that the gradient is near zero, since in a metal so small a one may be mostly the k-mesh's noise.", "Where the asymmetry is near 1, Vzz's sign and axis say little."]}, "run_times": {"this_property": ["Our DFT code, r²SCAN single point with electric field gradients (8 atoms, 2,916 k-points): 24 s on 16 vCPUs (AMD EPYC).", "Our DFT code, r²SCAN single point with electric field gradients (8 atoms, 1,372 k-points): 70 s on 4 vCPUs (AMD EPYC).", "Our DFT code, r²SCAN single point (8 atoms, 640 k-points): 48 s on 4 vCPUs (AMD EPYC).", "Together these used 14 vCPU-minutes."]}}